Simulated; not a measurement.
{"formula": "BaPtGeO6", "space_group": "P312", "property": "magnetocrystalline anisotropy and orbital moments", "method": {"name": "r²SCAN with spin–orbit coupling, by second variation with a local stand-in for r²SCAN's exchange–correlation kernel in the spins' response", "program": "dft", "known_error": "Our tests hardly cover such a crystal, and so don't give its error."}, "notes": ["Orbital moments are means over a site's atoms, within atomic spheres, in second variation, and positive where parallel to the atom's spin.", "With so heavy an element, second variation can be a third off a self-consistent result.", "With 4d and 5d ions we have set three insulators against measurements, whose sizes are uncertain by a factor of two or three. For SrRu₂O₆ and NaOsO₃ r²SCAN gave the measured easy axis, but a smaller size, by up to about five times, or fifteen with canting left out. For (NH₄)₂ReF₆, with rubidium standing in for its ammonium, it gave about twice the size that a powder's susceptibility suggests, and the other sign.", "The finest k-mesh has 600 points, with 148 empty bands and a smearing of 0.05 eV.", "The anisotropy is for 0 K, and includes the dipolar energy. We haven't tested the orbital moments against measurements.", "The remaining notes are on the crystal's structure and ground state.", "The magnetic orders were compared without spin–orbit coupling, which is strong on Pt, and can change which is lowest.", "r²SCAN can choose the wrong magnetic order, or give one to a crystal that really has none."], "caution": "Some of these results are doubtful; see the notes after them.", "structure": {"cell": {"a": 5.116, "c": 5.823}, "sites": [["Ba", "1a", 0, 0, 0], ["Pt", "1d", "1/3", "2/3", 0.5], ["Ge", "1f", "2/3", "1/3", 0.5], ["O", "6l", 0.3864, 0.0074, 0.6849]], "relaxed_in": "r²SCAN", "starting_structure": "a calculated one from the Alexandria database"}, "values": {"anisotropy_constant_MJ_per_m3": -47.3, "anisotropy_energy_meV_per_magnetic_atom": -39, "easy_plane_at_right_angles_to": "c", "direction_is_clear_of_the_known_error": null, "orbital_moments_μB": {"spins along c": {"Pt": 0.085, "O": 0.015}, "spins along [1 −1 0]": {"Pt": 0.116, "O": 0.015}}}, "ground_state": {"method": "r²SCAN", "program": "dft", "energy_above_hull_meV_per_atom": 101, "magnetic_order": "antiferromagnetic"}, "notes_on_the_results": {"notes": ["Its anisotropy is larger than any that has been measured without f electrons, so it is probably much too high.", "In the calculated order, spins are parallel out to 5.12 Å, and opposed in all of the Pt–Pt pairs at 5.82 Å and in all at 7.75 Å. The real crystal's pattern can be another.", "These values may be far off, even in sign, since it is an insulator whose Pt has 3 of one spin's d orbitals, and 1 of the other's, over 80% full. In a 4d or 5d ion with four d electrons, spin–orbit coupling may really cancel the moment.", "Spin–orbit coupling is added to the collinear state by second variation. In r²SCAN the spin moments within atomic spheres are Pt ±0.55, O ±0.18 μB. Without spin–orbit coupling, and on a rough k-mesh, the gap is about 0.1 eV.", "The spins come out lying in the plane at right angles to c. Along c they cost 39.01 meV per magnetic atom more, so K = −47.35 MJ/m³, to within about 0.33 from the k-points and their smearing.", "In meV per magnetic atom, the energy along [1 −1 0] less that along c is made of −39.00 from spin–orbit coupling in second variation and −0.01 from the dipolar fields of every atom's moment, an anion's too (without a sample's shape). Half the change in each element's spin–orbit energy is Ba +0.52, Pt −45.04, Ge +0.02, O +0.24. That splits what two elements cause together equally between them, and would add up to the first part if second order were exact.", "The remaining notes are on the crystal's structure and ground state.", "Without a U, the gap in r²SCAN of a compound with moments on an open d shell can be several times too narrow.", "By the formula's charges, its Pt has four 5d electrons, and in an octahedron spin–orbit coupling usually leaves such an ion with no moment (J = 0). So the real crystal may well have no moments on Pt, and no order of them. In our tests K₂OsBr₆ and Ba₂YIrO₆ kept their moments even with the coupling, though both are really non-magnetic (Warzanowski et al., doi:10.1103/PhysRevB.108.125120, 2023; and Hammerath et al., arXiv:1707.06027, 2017)."]}, "run_times": {"this_property": ["r²SCAN single point with force-theorem magnetic anisotropy, 2 runs (18 atoms, 75 k-points, spin-polarised): 37 s and 1.8 min (600-point k-mesh for the non-self-consistent bands) on 16 vCPUs (AMD EPYC).", "pymatgen, Ewald sums of magnetic dipoles: 1 s on 4 vCPUs (AMD EPYC).", "Together these used 39 vCPU-minutes."]}}